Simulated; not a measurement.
{"formula": "Ta3I7", "space_group": "Cmce", "property": "relaxed structure and formation energy", "method": {"name": "r²SCAN+rVV10", "program": "our DFT code", "known_error": "On layered crystals in our tests, it missed measured formation enthalpies by 0.08 eV per atom and volumes by 1.9% on average. Its competing phases and elements may have used any of our builds. Put on one zero, their energies agreed within 0.13 meV per atom in nine of ten, but about one magnetic run in fifty ended in another state."}, "notes": ["A learned potential took the relaxation's first steps, and DFT finished it. No distortion of lower symmetry was looked for, except any that an order of spins or orbitals brings, so the crystal may be unstable against one.", "The values with spin–orbit coupling rest on a further run, with no atom moved. All the others leave it out. In our tests on six compounds, our DFT code and VASP differed by 0.01 eV per atom on average in the coupling's effect on the formation energy.", "The hull is built from a list of measured and predicted phases of these elements, in the same method. Most of those were relaxed by a learned potential and then loosely by DFT, which in a few left the potential's cell as it was.", "In our tests the cohesive energies of 22 transition metals missed by 0.4 eV per atom on average, and a compound carries its elements' errors in proportion.", "A label such as Ta1 counts that element's sites, in the structure's order.", "The formation energy is relative to bcc Ta and solid I₂.", "Our list of phases has no other structure of this formula, so none was compared."], "caution": "Some of these results are doubtful; see the notes after them.", "structure": {"cell": {"a": 15.112, "b": 14.583, "c": 12.603}, "sites": [["Ta", "8f", 0, 0.1051, 0.0727], ["Ta", "16g", 0.1026, 0.0542, 0.8949], ["I", "8d", 0.2577, 0, 0], ["I", "8e", 0.25, 0.3588, 0.25], ["I", "8f", 0, 0.135, 0.734], ["I", "16g", 0.1229, 0.0967, 0.24], ["I", "16g", 0.1234, 0.2291, 0.9859]], "relaxed_in": "r²SCAN+rVV10", "before_relaxation": {"source": "a measured one from the Crystallography Open Database", "space_group": "Cmce", "cell": {"a": 15, "b": 14.445, "c": 12.505}, "sites": [["Ta", "8f", 0, 0.104, 0.074], ["Ta", "16g", 0.102, 0.055, 0.893], ["I", "8d", 0.25, 0, 0], ["I", "8e", 0.25, 0.359, 0.25], ["I", "8f", 0, 0.131, 0.739], ["I", "16g", 0.121, 0.095, 0.239], ["I", "16g", 0.125, 0.229, 0.986]]}}, "values": {"formation_energy_eV_per_atom": -0.549, "energy_above_hull_meV_per_atom": 0, "cohesive_energy_eV_per_atom": 4.07, "band_gap_eV": 0.92, "gap_is_direct": false, "least_direct_gap_eV": 0.96, "density_g_per_cm3": 6.84, "volume_Å3_per_atom": 34.72, "magnetic_order": "none", "formation_energy_with_spin_orbit_eV_per_atom": -0.536, "band_gap_with_spin_orbit_eV": 0.9, "least_direct_gap_with_spin_orbit_eV": 0.94, "dimensions_of_bonding": 2, "is_polar": false, "nearest_neighbours_Å": {"Ta–I": 2.8}, "neighbours": {"Ta1": "4 I (2 at 2.81 and 2 at 2.82 Å) and 4 Ta (2 at 2.82 and 2 at 2.83 Å)", "Ta2": "5 I (1 at 2.80, 3 at 2.81 and 1 at 3.15 Å) and 4 Ta at 2.82 to 3.10 Å", "I1, I3, I4 and I5": "2 Ta at 2.80 to 2.82 Å (60 to 67° apart)", "I2": "2 Ta at 3.15 Å (132° apart)"}, "lowest_mixture_of_other_formulas": [{"formula": "Ta3I8", "space_group": "R-3m", "share_of_atoms": 0.963, "formation_energy_eV_per_atom": -0.515, "structure_is_by_analogy": true}, {"formula": "Ta", "space_group": "P-42_1m", "share_of_atoms": 0.037, "formation_energy_eV_per_atom": -0.005, "lies_below_the_elements_reference": true, "structure_is_from": "the Materials Project"}], "energy_above_that_mixture_meV_per_atom": -53}, "measured": ["Measured at an unlisted temperature: a = 15.000 Å, b = 14.445 Å and c = 12.505 Å (Bauer et al., Journal of the Less-Common Metals 8, 388, 1965; COD 1527126). The relaxed volume is 2.5% larger. In the measured cell, the relaxed fractional coordinates put every atom within 0.12 Å of its measured place.", "Measured: density 6.85 g/cm³.", "Measured: volume 33.87 Å³/atom (diffraction).", "Measured: volume 34.08 Å³/atom (diffraction)."], "notes_on_the_results": {"notes": ["Through its 4 I, Ta1 shares corners with 4 Ta (Ta–I–Ta 60°). Through its 5 I, Ta2 shares corners with 5 Ta (Ta–I–Ta 60 to 132°).", "The strongest bonds, judged by their lengths, form layers, and the shortest contact between those is I–I at 3.89 Å.", "The relaxed crystal is itself among the listed phases, one from the Materials Project, and the Materials Project or the COD lists a sample in its space group.", "No lower state came from starting with parallel or opposed spins.", "The band gap is indirect, from Γ to a point near k = (0.45, 0, 0). At their nearest, the two edges' k-points lie 0.19 Å⁻¹ apart. The least direct gap lies at Γ. Here k is in the reciprocal axes of the conventional cell.", "At its size, the gap in r²SCAN+rVV10 is typically 20 to 40% too narrow, by our tests, and can be under half the real one."]}, "run_times": {"relaxation_and_ground_state": ["The learned potential PET-MAD, first guess at the structure, which DFT may not use (40 atoms): 19 s on 4 vCPUs (AMD EPYC).", "Our DFT code, r²SCAN+rVV10 single point, 5 runs (40 atoms): from 14 s (8 k-points, light settings) to 39 s (8 k-points, spin-polarised, light settings) on 16 vCPUs (Intel Xeon), summing to 2.3 min.", "Our DFT code, r²SCAN+rVV10 relaxation, 2 runs (40 atoms): 22 s (32 k-points, 2 steps) and 38 s (16 k-points, 8 steps) on 16 vCPUs.", "Our DFT code, r²SCAN+rVV10 single point with band energies, 3 runs (40 atoms, 3×3×3 k-mesh): from 36 s (bands at 8 k-points) to 88 s (bands at 34 k-points) on 16 vCPUs (Intel Xeon), summing to 3.0 min.", "Our DFT code, r²SCAN+rVV10+SOC single point with band energies (40 atoms, 8 k-points, bands at 11 k-points): 2.8 min on 16 vCPUs (Intel Xeon).", "Together these used 2.4 vCPU-hours."]}}